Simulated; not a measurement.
{"subject": "Diffusion of one Ge adatom on α-quartz SiO₂(0001) with 9.7 geminal silanols per nm²", "series": ["Adatoms on α-quartz SiO₂(0001) with 9.7 geminal silanols per nm², in which the adatom changes"], "substrate": "The cell has H₂₈O₈₄Si₃₅ and one adatom, in 12.88 × 12.88 Å at 120°, and is 24.8 Å high. The slab was cut from the bulk crystal, with five planes of Si. Its lowest layers are held at the bulk's places, and their cut bonds are capped with OH. Its top was annealed with the learned potential PET-MAD-S 1.6, and r²SCAN+rVV10 then chose among several forms. Its lattice constants are r²SCAN+rVV10's. The clean slab was relaxed in each semilocal method, also from one random shake, which found nothing lower by over 0.02 eV.", "method": {"r²SCAN+rVV10": "Plane-wave PAW in the DFT code, with a cutoff of 570 eV (the middle of a smooth one), 2 × 2 k-points centred on Γ, Gaussian smearing of 0.01 eV extrapolated to zero, and a dipole correction. Spin is collinear, with a free moment. Each site and saddle is converged to 0.03 eV/Å on DFT's own forces, and each saddle's DFT curvature along its path is negative or nearly zero, unless a doubt says otherwise. Forces had an SCF tolerance of 1e-6 eV an atom, which is looser than the default. Each energy had the default, and the program's search for lower electronic states.", "rev-vdW-DF2": "Converged in the same way in the same cell, with a cutoff of 510 eV. Its points began at r²SCAN+rVV10's, and it had no search of its own for other sites or paths.", "PBEsol": "Converged in the same way in the same cell, with a cutoff of 510 eV. Its points began at r²SCAN+rVV10's, and it had no search of its own for other sites or paths.", "HSE06+D3(BJ)": "Single points on r²SCAN+rVV10's structures, at 510 eV, with the search for lower electronic states. D3 has its published weights, under which its coefficients can jump along a path, so the barriers are HSE06's without it. Only each route's highest saddle was repeated.", "search": "The learned potential PET-MAD-S v1.6.0, corrected to this case's 292 r²SCAN+rVV10 points, proposed the structures. From 14 unlike places it found 44 sites and traced 72 paths between sites. Exchange with the surface's atoms isn't covered. Every energy here is DFT's, but which sites a saddle joins, and the stability of each point in other directions, rest on that corrected potential. Two uncorrected potentials also relaxed starts on and between the surface's caps. DFT tried 4 proposals of theirs, which gave no site under the lowest until then. Routes that stop at a minimum beneath the surface weren't sought.", "left_out": "The energies have no zero-point or thermal part, and no spin–orbit coupling. The cell is neutral, and the surface has no defects but those named."}, "known_errors": ["Against 87 measured barriers on flat faces, mostly of metals, r²SCAN+rVV10's median error is 26% (0.08 eV), more often too high than too low, which misses our mark of 20%. Between cases that share an adatom or a substrate and differ by over 0.1 eV, it has the right order in 169 of 186 pairs, with a mean error of 47% of the mean difference. The measurements have errors too, and those of different laboratories sometimes differ severalfold. Only 9 of them aren't on metals (Ge(001), Si(001), TiO2(110), graphene), and there the median error is 31% (0.09 eV), or 26% in PBEsol.", "Against 26 measured adsorption energies of metal atoms, nearly all on metals, r²SCAN+rVV10's median error is 26% (0.53 eV; always guessing the measured median gives 15%), and it binds too strongly in 21. That misses our mark of 10%.", "A harder search from other starts, begun on another potential, was made for 19 random cases of this sort (4 slower ones, on the less symmetric faces above all, had not ended, and may do worse). It changed 1 of 18 barriers by over 0.03 eV (+0.12 eV), and 3 more had a value in only one of the searches. Rearranged structures are only met by chance, and it met one over 0.1 eV below the usual search's lowest in 4 of those cases. In one its lowest site was 0.1 eV (3%) lower.", "Thicker or wider slabs of this sort weren't tried with an adatom."], "meanings": "An adsorption energy is from the clean slab and the free atom, and is negative where the atom binds. A barrier for hopping is the highest saddle on the lowest route that was found from the adatom's lowest site to a copy of it, less that site's energy. A structure counts as rearranged, and not as a site, if an atom of the slab has left its place, or if the adatom lies over 2 Å below where it would touch the slab from above (by covalent radii). The capping O isn't counted in that height, so a site may lie between the caps or under them. At a site no such O has come off the slab. Hydrogen isn't counted in that height, and at a site the hydrogens may have turned, and one may have left its atom, by up to 4.2 Å.", "doubts": ["Some of these results are doubtful; see the notes after them."], "energies_eV": {"adsorption energy": {"r²SCAN+rVV10": -2.743, "rev-vdW-DF2": -2.704, "PBEsol": -2.726, "HSE06+D3(BJ)": -2.623}, "adsorption energy in the rearranged structure": {"r²SCAN+rVV10": -3.277}}, "not_found": ["r²SCAN+rVV10 has no barrier for hopping in the easiest direction, as its search ended with no route whose site and highest saddle it had both matched to converged ones."], "agreement_between_methods": ["The adsorption energy spans 0.120 eV among these 4 methods, or 4% of their mean size.", "They agree on the sign of each energy that more than one of them gives."], "sites_and_saddles_in_r²SCAN+rVV10": {"lowest site": {"nearest_neighbours_A": "1 H at 1.60, 1 O at 1.89, 1 O at 2.12", "height_over_the_clean_slab's_outermost_atom_A": 1.21, "most_displaced_atom_of_the_slab_but_any_H_that_keeps_its_bond": "H, by 2.14 Å, with its neighbours 1 Ge at 1.60 Å", "adatom's_Bader_charge_e": 1.1, "adatom's_Hirshfeld_moment_muB": 0.0, "highest_filled_and_lowest_empty_level_at_the_sampled_k_points_from_the_vacuum_eV": {"r²SCAN+rVV10": [-6.01, -1.97], "HSE06+D3(BJ)": [-6.42, -1.67]}, "atoms_around_the_adatom_A": "Ge 0.00 0.00 0.00; H 1.49 -0.56 0.13; O 0.50 1.07 -1.47; O -0.35 -1.70 -1.22; H -1.31 -1.86 -1.36; H 2.48 1.46 -1.26; Si -0.19 2.32 -2.19; Si 0.70 -2.49 -2.25; O -1.12 3.25 -1.20; O 1.91 -1.54 -2.70; O -2.65 0.06 -2.70; H -2.07 3.04 -1.18; O 3.44 1.65 -1.23; O -3.11 -2.11 -1.54; O -1.11 1.98 -3.50"}, "rearranged structure": {"energy_over_the_lowest_site_eV": -0.534, "nearest_neighbours_A": "1 H at 1.51, 1 H at 1.52, 1 O at 1.77, 1 O at 1.80", "height_over_the_clean_slab's_outermost_atom_A": 0.84, "most_displaced_atom_of_the_slab_but_any_H_that_keeps_its_bond": "H, by 2.44 Å, with its neighbours 1 Ge at 1.51 Å", "adatom's_Bader_charge_e": 1.95, "adatom's_Hirshfeld_moment_muB": 0.0, "highest_filled_and_lowest_empty_level_at_the_sampled_k_points_from_the_vacuum_eV": {"r²SCAN+rVV10": [-8.0, -1.62]}, "atoms_around_the_adatom_A": "Ge 0.00 0.00 0.00; H 0.17 -1.44 0.44; H -0.21 1.07 1.06; O -1.37 0.05 -1.13; O 1.50 0.52 -0.84; Si -2.06 1.32 -1.85; Si 2.48 -0.33 -1.84; H 1.88 2.35 -1.00; O -0.83 2.25 -2.34; O 0.05 -2.55 -2.30; O 1.61 -0.69 -3.16; O -2.03 -2.99 -0.62; O 3.21 -1.57 -1.10; O -2.99 2.20 -0.83; H 2.83 -2.47 -0.98; Si 0.52 -1.78 -3.64; O 2.31 3.20 -1.17; Si -1.13 -3.57 -1.82"}}, "clean_surface": {"band_edges_on_a_Γ_centred_3x3_mesh_from_the_vacuum_eV": {"r²SCAN+rVV10": [-8.37, -1.91], "HSE06+D3(BJ)": [-9.29, -1.64]}, "the_same_at_the_k_points_of_the_adatom's_runs,_which_can_miss_the_edges": {"r²SCAN+rVV10": [-8.36, -1.91], "HSE06+D3(BJ)": [-9.28, -1.64]}}, "free_atom": {"moment_muB": {"r²SCAN+rVV10": 2.0, "rev-vdW-DF2": 2.0, "PBEsol": 2.0, "HSE06+D3(BJ)": 2.0}}, "notes_on_the_results": {"doubts": ["The search in r²SCAN+rVV10 stopped at its limit of paths or time, with rival routes untraced, so a barrier may be too high.", "The search met a structure in which the atom has gone beneath the surface, or displaced or reacted with its atoms, and which is 0.53 eV lower in r²SCAN+rVV10. So any barriers are those of a metastable adatom, and the barrier to that structure, which wasn't calculated, may be lower.", "At the lowest site one O–H bond has gone from 0.98 to 2.49 Å, with that H 1.60 Å from the adatom. So the adsorption energy includes a partial or whole reaction with the surface, and a hop may break and remake such bonds."]}, "run_times": ["r²SCAN+rVV10 relaxation of a clean slab (147 atoms): 150 s on 16 vCPUs (AMD EPYC).", "search for sites and paths on the learned potential PET-MAD-S v1.6.0 (148 atoms): 681 s on 16 vCPUs (AMD EPYC).", "r²SCAN+rVV10 single points that steer the search in the DFT code, 24 runs (148 atoms): 256 to 1,389 s each on 16 vCPUs (AMD EPYC, AMD EPYC 9755, Intel Xeon, Intel Xeon 6975P-C).", "search for sites and paths on the learned potential PET-MAD-S v1.6.0, corrected to the DFT points so far, 8 runs (148 atoms): 8,867 to 22,111 s each on 16 vCPUs (AMD EPYC, Intel Xeon).", "r²SCAN+rVV10 single points that steer the search in the DFT code, 58 runs (148 atoms): 15 to 38 s each on one H100.", "r²SCAN+rVV10 points that settle a minimum, and its search for lower states, in the DFT code, 12 runs (148 atoms): 40 to 156 s each on one H100.", "r²SCAN+rVV10 points that settle a saddle, and its search for lower states, in the DFT code, 18 runs (148 atoms): 36 to 124 s each on one H100.", "search for sites between the caps, on the learned potential PET-MAD-S v1.6.0 (148 atoms): 199 s on 16 vCPUs (AMD EPYC).", "search for sites between the caps, on the learned potential PET-OMat-S v1.0.0 (148 atoms): 305 s on 16 vCPUs (AMD EPYC).", "r²SCAN+rVV10 single point of a clean slab, with the search for lower states, in the DFT code (147 atoms): 100 s on 16 vCPUs (AMD EPYC).", "r²SCAN+rVV10 states of a free atom in the DFT code (1 atoms): 449 s on 8 vCPUs (Intel Xeon).", "r²SCAN+rVV10 single point of a clean slab, for its band edges, in the DFT code (147 atoms): 8 s on one H200.", "rev-vdW-DF2 relaxation of a clean slab, 2 runs (147 atoms): 79 to 175 s each on 16 vCPUs (AMD EPYC).", "rev-vdW-DF2 points that settle a minimum, and its search for lower states, in the DFT code, 2 runs (148 atoms): 34 to 37 s each on one H100.", "PBEsol relaxation of a clean slab, 2 runs (147 atoms): 68 to 172 s each on 16 vCPUs (AMD EPYC).", "PBEsol points that settle a minimum, and its search for lower states, in the DFT code, 2 runs (148 atoms): 40 to 62 s each on one H100.", "rev-vdW-DF2 single point of a clean slab, with the search for lower states, in the DFT code (147 atoms): 112 s on 16 vCPUs (AMD EPYC).", "rev-vdW-DF2 states of a free atom in the DFT code (1 atoms): 90 s on 8 vCPUs (AMD EPYC).", "PBEsol single point of a clean slab, with the search for lower states, in the DFT code (147 atoms): 172 s on 16 vCPUs (AMD EPYC).", "PBEsol states of a free atom in the DFT code (1 atoms): 46 s on 8 vCPUs (AMD EPYC).", "HSE06+D3(BJ) single point of a clean slab, with the search for lower states, in the DFT code (147 atoms): 44 s on one H100.", "HSE06+D3(BJ) states of a free atom in the DFT code (1 atoms): 131 s on 8 vCPUs (Intel Xeon).", "HSE06+D3(BJ) single point of a clean slab, for its band edges, in the DFT code (147 atoms): 13 s on one H100.", "HSE06+D3(BJ) single points, with the search for lower states, in the DFT code (148 atoms): 32 s on one H100."]}